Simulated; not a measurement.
{"material": "amorphous SiO₂/largely crystalline HfO₂ with an oxide layer of 50% Nd and 50% Sc", "family": "dipole layers between amorphous silica and largely crystalline hafnia", "design": {"dopant": "Sc", "codopant": "Nd", "share": 50}, "added_cations_1e14_per_cm2": {"Nd": 3.63, "Sc": 3.63}, "method": "Learned potentials made this structure. NEP89 quenched the two films, and PET-MAD relaxed them, and then, with every mass set to 25 u, melted the middle of the stack at 5000 K, held it at 3200 K for 4.5 ps, cooled it to 1400 K in 9 ps and then to 100 K, and relaxed it. r²SCAN in our DFT code at 500 eV (PAW, Γ point, dipole correction) then relaxed it for up to 12 steps, towards 0.12 eV/Å. Atoms tagged 0 stayed where the potentials put them, and those tagged 2 moved as one body. The undoped stacks' and crystalline oxides' values were calculated beforehand in our DFT code, with the same PAW files. A threshold shift is the vacuum step of a blank, which is the same stack with a layer of HfO₂, less this stack's. The learned potential is poor for open 4f shells, so it melted La in place of Nd, and only the DFT relaxation tells the two apart. There Nd is trivalent, with its 4f electrons held in the core, so their levels are left out of the gap.", "check_against_measurements": "This method missed its check: for six elements, differences between mean shifts were 0.32 V off, where 0.25 was allowed and predicting no change gives 0.44. That supports a large change's direction, and not its size. The other quantities are unchecked. No measured shift was compared for Nd. Measured with Sc alone, in other stacks: −0.05 V for a whole film of its oxide, with fixed charge taken out (Adachi et al., ECS Transactions 11(4), 157, 2007).", "limits": "There is no silicon channel, gate metal or fixed charge, and the layer was put at the interface by hand. The potentials have no explicit long-range electrostatics. PET-MAD's energies favour large dipoles more than r²SCAN's do, so it probably exaggerates differences between layers. The slab's free faces can set its gap. The melt's height is fixed by an assumed volume for each oxide, which the added thickness mostly repeats.", "note": "This is one small glass. Its step scatters from glass to glass by 0.6 to 1.2 V, depending on the layer, so only the mean of many is a prediction. A state's shares are as our DFT code divides it among the atoms, and another division would give other shares.", "caution": "Some of these results are doubtful; see the notes after them.", "zero_of_the_shifts": "The blank only adds HfO₂ to HfO₂, which should shift nothing, yet its vacuum step lies 0.26 ± 0.05 V from that of the stack with no layer, for an unknown cause. So the zero of these shifts is unsure by about that much, and those from the blank were mostly more negative than the measured ones.", "threshold_shift_of_all_cells_V": {"mean": -0.433, "standard_error": 0.063, "cells": 128, "mean_from_the_stack_with_no_layer": -0.168}, "r2SCAN": {"vacuum_step_hafnia_less_silica_eV": -1.574, "slab_gap_eV": 3.993, "highest_filled_state_shares": {"Si": 0.05, "O": 0.95, "Hf": 0.0, "Nd": 0.0, "Sc": 0.0}, "lowest_empty_state_shares": {"Si": 0.0, "O": 0.4, "Hf": 0.55, "Nd": 0.0, "Sc": 0.04}, "threshold_shift_V": 0.723, "largest_force_left_eV_per_angstrom": 0.089, "dopants": {"Nd": {"effective_coordination_number": 5.87, "oxygen_bond_angstrom": 2.408, "share_of_its_oxygens_on_Si": 0.61, "share_of_its_oxygens_on_Hf": 0.57}, "Sc": {"effective_coordination_number": 4.89, "oxygen_bond_angstrom": 2.084, "share_of_its_oxygens_on_Si": 0.33, "share_of_its_oxygens_on_Hf": 0.72}}, "Si_O_Si_bridges": 42, "oxygens_on_one_Si": 13, "O_O_bonds": 0}, "structure_from_the_learned_potentials": {"cell_angstrom": [10.5, 10.5, 29.0], "elements": "Si O Si O O O O O O Si O O O O Si Si O Si O Si O O O O Si O Si Si O O Si O O Si Si Si O O O Si O Si O O O Si Si Si Si O O O O O O O O O O O Si Si O O Si O O Si O O O O O O O Hf Hf O O Hf O O O Hf O O Hf O Hf O O Hf O Hf O O Hf Hf O O Hf O O Hf O O O O Hf Hf Hf O O O O O Hf O Hf O O O O O O O O Hf Hf O O O Hf Hf Hf O O O O O O Hf Hf O O Nd O O Sc O O O Nd O O O Nd Sc O O Sc Nd O Sc", "tags": "00010100001101010001111001111001111101100101001000011001000111011110001111212111112121212121211111221211212122221112212222211211122122121222122211111111111111111111", "positions_angstrom": [[9.522, 5.212, 6.526], [1.116, 10.161, 7.737], [8.882, 2.516, 6.519], [3.33, 10.081, 11.691], [2.77, 6.05, 5.694], [8.06, 3.839, 12.95], [8.828, 3.955, 5.742], [6.67, 3.954, 9.092], [2.35, 8.626, 5.812], [1.227, 9.735, 6.147], [2.503, 10.006, 14.325], [6.061, 4.967, 11.62], [7.623, 1.512, 6.252], [4.489, 8.512, 10.048], [9.323, 7.994, 6.466], [2.556, 5.311, 9.104], [2.025, 3.406, 5.431], [4.542, 7.228, 8.977], [2.175, 1.933, 7.482], [3.038, 9.357, 10.235], [9.563, 0.823, 13.29], [1.46, 1.844, 9.972], [4.154, 2.747, 9.877], [5.944, 7.46, 8.158], [6.15, 8.318, 6.778], [4.184, 2.643, 14.549], [8.925, 7.636, 11.31], [0.441, 7.75, 9.333], [3.013, 0.078, 9.202], [8.635, 5.38, 7.894], [1.447, 2.0, 6.024], [8.358, 0.493, 10.817], [6.338, 1.988, 11.004], [9.303, 9.71, 13.412], [7.647, 4.927, 11.763], [2.677, 2.813, 10.595], [1.71, 0.561, 5.304], [2.138, 4.309, 10.308], [3.362, 7.826, 12.968], [3.375, 7.465, 6.262], [9.518, 6.581, 5.684], [2.77, 3.074, 13.802], [7.717, 8.217, 6.358], [4.012, 5.909, 9.715], [3.365, 7.484, 7.887], [2.111, 4.739, 6.407], [1.231, 9.41, 15.259], [8.258, 4.146, 8.869], [6.875, 0.624, 7.418], [3.033, 4.495, 7.703], [9.944, 7.774, 7.972], [2.494, 4.656, 13.959], [1.726, 2.233, 14.723], [5.924, 9.937, 6.87], [8.842, 2.826, 8.117], [10.24, 9.438, 9.689], [4.935, 7.755, 5.807], [0.576, 4.932, 6.906], [10.242, 9.147, 5.777], [1.825, 8.362, 10.115], [8.731, 9.903, 9.684], [5.781, 2.64, 9.615], [5.98, 1.523, 8.411], [10.021, 6.93, 10.411], [3.516, 9.376, 13.177], [8.61, 4.326, 10.484], [9.722, 8.664, 12.264], [1.67, 0.915, 8.634], [10.326, 1.927, 6.147], [8.086, 10.448, 8.263], [1.363, 6.346, 8.894], [1.095, 0.209, 16.257], [7.006, 9.312, 18.862], [1.706, 8.724, 19.329], [1.399, 4.766, 23.692], [6.557, 10.326, 15.082], [8.405, 6.211, 22.162], [10.286, 9.219, 14.622], [8.418, 6.773, 19.971], [10.314, 7.475, 19.437], [5.126, 0.711, 16.204], [1.436, 3.687, 19.482], [6.648, 2.376, 21.686], [1.252, 10.399, 18.381], [1.393, 2.323, 23.629], [6.045, 5.204, 14.424], [3.148, 3.619, 23.268], [1.377, 6.346, 20.11], [6.649, 3.626, 23.272], [8.174, 0.256, 16.248], [4.902, 10.017, 23.688], [3.24, 2.724, 19.552], [10.146, 7.618, 21.671], [3.146, 7.267, 19.577], [8.464, 1.308, 20.066], [2.956, 2.32, 17.588], [8.353, 0.188, 18.287], [3.193, 1.263, 15.986], [6.652, 10.345, 21.875], [8.405, 10.023, 23.686], [6.755, 2.796, 19.598], [3.152, 5.09, 21.876], [4.655, 8.416, 18.626], [6.537, 7.397, 19.394], [10.149, 10.345, 21.865], [4.629, 1.059, 19.953], [3.147, 2.368, 21.68], [10.129, 1.456, 18.009], [4.903, 0.96, 22.166], [10.152, 8.872, 23.254], [1.4, 0.957, 22.153], [10.141, 2.372, 21.674], [2.96, 6.509, 17.775], [5.01, 9.881, 13.569], [10.22, 6.344, 17.83], [8.401, 2.33, 23.638], [4.903, 6.208, 22.165], [6.663, 1.425, 18.23], [3.154, 8.871, 23.258], [6.663, 7.624, 21.68], [3.156, 7.617, 21.676], [3.154, 10.341, 21.868], [4.896, 4.769, 23.696], [6.719, 6.168, 17.768], [9.914, 9.347, 18.568], [1.402, 7.575, 23.624], [1.43, 1.135, 19.956], [10.249, 2.724, 19.591], [8.751, 5.031, 17.138], [8.412, 7.58, 23.637], [6.652, 5.096, 21.882], [3.175, 10.166, 17.459], [8.4, 0.964, 22.16], [1.402, 6.203, 22.158], [6.379, 6.631, 15.829], [4.895, 2.326, 23.642], [4.988, 3.665, 19.452], [4.908, 7.576, 23.635], [8.402, 4.774, 23.693], [10.151, 5.09, 21.872], [4.932, 6.386, 20.122], [6.658, 8.873, 23.264], [10.148, 3.62, 23.264], [1.403, 10.017, 23.679], [7.864, 8.587, 10.385], [4.33, 5.802, 12.981], [5.976, 8.601, 16.006], [1.779, 8.081, 15.943], [3.778, 8.094, 16.698], [7.805, 3.442, 16.067], [8.502, 3.8, 19.026], [4.277, 6.66, 15.485], [6.123, 10.146, 11.507], [7.699, 9.428, 13.564], [8.107, 6.478, 12.074], [6.928, 1.476, 13.727], [1.628, 5.609, 16.211], [5.135, 10.457, 18.355], [8.323, 6.262, 15.678], [10.4, 4.075, 16.461], [6.55, 3.328, 14.568], [9.854, 2.018, 15.575], [2.795, 2.64, 12.209], [8.188, 1.966, 12.207]]}, "structure_after_r2SCAN": {"cell_angstrom": [10.5, 10.5, 29.0], "elements": "Si O Si O O O O O O Si O O O O Si Si O Si O Si O O O O Si O Si Si O O Si O O Si Si Si O O O Si O Si O O O Si Si Si Si O O O O O O O O O O O Si Si O O Si O O Si O O O O O O O Hf Hf O O Hf O O O Hf O O Hf O Hf O O Hf O Hf O O Hf Hf O O Hf O O Hf O O O O Hf Hf Hf O O O O O Hf O Hf O O O O O O O O Hf Hf O O O Hf Hf Hf O O O O O O Hf Hf O O Nd O O Sc O O O Nd O O O Nd Sc O O Sc Nd O Sc", "tags": "00010100001101010001111001111001111101100101001000011001000111011110001111212111112121212121211111221211212122221112212222211211122122121222122211111111111111111111", "positions_angstrom": [[9.522, 5.212, 6.526], [1.116, 10.161, 7.737], [8.882, 2.516, 6.519], [3.427, 10.095, 11.659], [2.77, 6.05, 5.694], [7.975, 3.812, 12.931], [8.828, 3.955, 5.742], [6.67, 3.954, 9.092], [2.35, 8.626, 5.812], [1.227, 9.735, 6.147], [2.572, 9.866, 14.216], [6.069, 5.098, 11.616], [7.623, 1.512, 6.252], [4.512, 8.532, 10.012], [9.323, 7.994, 6.466], [2.554, 5.334, 9.088], [2.025, 3.406, 5.431], [4.542, 7.228, 8.977], [2.175, 1.933, 7.482], [3.069, 9.374, 10.208], [9.56, 0.824, 13.248], [1.444, 1.844, 9.961], [4.142, 2.778, 9.823], [5.944, 7.46, 8.158], [6.15, 8.318, 6.778], [4.196, 2.539, 14.432], [8.941, 7.628, 11.283], [0.449, 7.771, 9.324], [3.033, 0.104, 9.184], [8.635, 5.38, 7.894], [1.447, 2.0, 6.024], [8.346, 0.481, 10.798], [6.323, 2.009, 10.978], [9.335, 9.703, 13.308], [7.646, 4.949, 11.77], [2.667, 2.834, 10.534], [1.71, 0.561, 5.304], [2.099, 4.316, 10.261], [3.216, 7.723, 12.677], [3.375, 7.465, 6.262], [9.518, 6.581, 5.684], [2.784, 3.028, 13.736], [7.717, 8.217, 6.358], [4.011, 5.91, 9.713], [3.365, 7.484, 7.887], [2.111, 4.739, 6.407], [1.268, 9.298, 15.11], [8.258, 4.146, 8.869], [6.875, 0.624, 7.418], [3.033, 4.495, 7.703], [9.944, 7.774, 7.972], [2.538, 4.608, 13.987], [1.74, 2.134, 14.595], [5.924, 9.937, 6.87], [8.842, 2.826, 8.117], [10.225, 9.439, 9.663], [4.935, 7.755, 5.807], [0.576, 4.932, 6.906], [10.242, 9.147, 5.777], [1.829, 8.41, 10.099], [8.714, 9.883, 9.673], [5.768, 2.648, 9.592], [5.98, 1.523, 8.411], [10.021, 6.917, 10.372], [3.559, 9.206, 13.053], [8.598, 4.306, 10.495], [9.792, 8.688, 12.158], [1.67, 0.915, 8.634], [10.326, 1.927, 6.147], [8.086, 10.448, 8.263], [1.381, 6.383, 8.873], [1.16, 0.093, 16.104], [7.121, 9.181, 18.711], [1.837, 8.546, 19.059], [1.491, 4.621, 23.467], [6.628, 10.204, 14.979], [8.496, 6.066, 21.937], [10.308, 9.161, 14.504], [8.512, 6.623, 19.753], [10.403, 7.344, 19.219], [5.214, 0.674, 16.011], [1.531, 3.54, 19.309], [6.739, 2.23, 21.461], [1.375, 10.257, 18.19], [1.484, 2.177, 23.404], [5.936, 4.995, 14.514], [3.24, 3.473, 23.043], [1.459, 6.196, 19.874], [6.741, 3.48, 23.048], [8.28, 0.156, 16.068], [4.994, 9.871, 23.464], [3.321, 2.564, 19.35], [10.238, 7.473, 21.446], [3.247, 7.061, 19.332], [8.556, 1.174, 19.854], [2.962, 2.057, 17.446], [8.463, 0.041, 18.096], [3.251, 1.117, 15.786], [6.744, 10.2, 21.65], [8.497, 9.878, 23.461], [6.831, 2.637, 19.377], [3.244, 4.944, 21.652], [4.744, 8.269, 18.465], [6.627, 7.268, 19.197], [10.241, 10.199, 21.64], [4.735, 0.905, 19.745], [3.239, 2.223, 21.456], [10.217, 1.329, 17.816], [4.994, 0.814, 21.941], [10.244, 8.727, 23.03], [1.492, 0.811, 21.929], [10.233, 2.227, 21.45], [3.121, 6.331, 17.487], [5.077, 9.57, 13.505], [10.269, 6.249, 17.593], [8.492, 2.185, 23.413], [4.994, 6.062, 21.94], [6.766, 1.268, 18.02], [3.246, 8.725, 23.034], [6.754, 7.478, 21.455], [3.248, 7.471, 21.451], [3.246, 10.196, 21.643], [4.988, 4.623, 23.472], [6.814, 6.041, 17.556], [10.036, 9.222, 18.384], [1.494, 7.43, 23.399], [1.517, 0.982, 19.764], [10.331, 2.603, 19.383], [8.792, 4.871, 16.928], [8.504, 7.434, 23.412], [6.743, 4.95, 21.658], [3.301, 9.98, 17.204], [8.492, 0.818, 21.935], [1.493, 6.057, 21.933], [6.507, 6.568, 15.648], [4.987, 2.18, 23.417], [5.065, 3.5, 19.191], [4.999, 7.431, 23.41], [8.493, 4.628, 23.468], [10.243, 4.944, 21.647], [5.034, 6.216, 19.9], [6.749, 8.728, 23.04], [10.24, 3.474, 23.039], [1.495, 9.871, 23.454], [7.847, 8.578, 10.388], [4.321, 5.786, 12.982], [6.158, 8.557, 16.031], [1.786, 7.958, 15.796], [3.846, 8.009, 16.508], [7.914, 3.261, 15.919], [8.574, 3.67, 18.834], [4.459, 6.917, 15.04], [6.157, 10.189, 11.533], [7.743, 9.354, 13.432], [8.194, 6.464, 12.113], [6.863, 1.336, 13.526], [1.547, 5.603, 16.038], [5.254, 10.299, 18.142], [8.401, 6.115, 15.44], [10.476, 3.963, 16.31], [6.51, 3.153, 14.519], [9.952, 1.888, 15.474], [2.809, 2.677, 12.141], [8.189, 1.988, 12.112]]}, "notes_on_the_results": {"known_limit": "Where our DFT code holds a lanthanide's 4f shell in the core, it uses pslibrary's PAW files with an added f projector. That projector was set by agreement with VASP, so a repeat in VASP isn't wholly independent. "}, "run_times": ["melt and quench of 2 cells with the learned potential PET-MAD, 64 runs (164 atoms): 2,202 to 6,378 s each on 4 vCPUs (AMD EPYC, Intel Xeon).", "r²SCAN relaxation in our DFT code, 128 runs (164 atoms): 132 to 704 s each on 16 vCPUs (AMD EPYC, Intel Xeon).", "HSE06 single point in our DFT code, 4 runs (164 atoms): 435 to 778 s each on 16 vCPUs (AMD EPYC)."]}